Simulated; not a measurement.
{"formula": "SrSn", "space_group": "Cmcm", "property": "orbital make-up of the electronic states", "method": {"name": "r²SCAN, with Löwdin's projections of the states", "program": "our DFT code", "known_error": "In our tests on 61 crystals, our DFT code and VASP agreed within 0.05 eV on a centre and 1 point on a share nine times in ten, but another choice of orbitals often changes a share by 10 to 60% of itself, and typically moves a centre by 0.1 eV, or by 0.3 for an early metal's d and 0.7 for a metal's p."}, "notes": ["Our DFT code projects the states on free atoms' orbitals, made orthogonal by Löwdin's method, and our own script averages over energy, so counts and shares are approximate.", "A shell's centre is the mean energy of the middle 80% of its filled states, over all its element's atoms, and its marks are the means around their 10% and 90% points. Its count includes its share of the bonds, so a formally empty shell has one too.", "Energies are from the Fermi level, and states are counted down to −17 eV. A shell may have gaps between its marks, so its centre is a mean and needn't be a level. Weight in a distant band can pull a mark far out, and the centre too.", "Densities of states are of both spins, and are converged to about 5%, except beside narrow peaks and in dips. Those at the Fermi level are averaged over about 0.1 eV, so beside a steep edge they take in its tail.", "The rest of the states lies in shells that aren't named, such as most elements' outer s, or in no orbital, as between the atoms. Most metals' empty p shells aren't projected on, so their neighbours' counts and shares take in part of that weight.", "The empty d shell of Sr is projected on for the shares, and not for the counts.", "The d shell of Sr is wide enough to take in part of the neighbours' states, so its weight at the Fermi level can be too high.", "These states are calculated without spin–orbit coupling, which would split Sn 5p."], "structure": {"cell": {"a": 5.095, "b": 12.083, "c": 4.533}, "sites": [["Sr", "4c", 0, 0.135, 0.25], ["Sn", "4c", 0, 0.4212, 0.25]], "relaxed_in": "r²SCAN", "starting_structure": "a measured one from the Crystallography Open Database"}, "values": {"filled_shells": {"Sn 5s": {"electrons_per_atom": 1.6, "centre_eV": -7.46, "lower_mark_eV": -9.2, "upper_mark_eV": -4.7}, "Sn 5p": {"electrons_per_atom": 3.6, "centre_eV": -2.16, "lower_mark_eV": -4.8, "upper_mark_eV": -1.0}}, "states_at_the_fermi_level_per_eV_per_atom": 0.37, "mean_states_per_eV_per_atom_in_ranges_from_the_fermi_level": {"−1.5 to 0 eV": 0.36, "−0.3 to 0 eV": 0.26, "0 to 0.3 eV": 0.57, "0 to 1.5 eV": 0.6}, "shares_at_the_fermi_level_percent": {"Sr 4d": 54, "Sn 5p": 33, "Sn 5s": 4, "the rest": 8}, "states_at_the_fermi_level_per_eV_per_atom_of_its_element": {"Sr 4d": 0.4, "Sn 5s": 0.032, "Sn 5p": 0.24}}, "ground_state": {"method": "r²SCAN", "program": "our DFT code", "energy_above_hull_meV_per_atom": 0, "magnetic_order": "none"}, "notes_on_the_results": {"notes": ["Within 1.5 eV of the Fermi level the density of states, per eV and atom and averaged over about 0.1 eV, is highest (0.77) at the lower end of that range. Within 1.5 eV of the Fermi level it is lowest (0.17) at −0.45 eV."]}, "run_times": {"this_property": ["Our DFT code, r²SCAN single point with density of states, 2 runs (4 atoms, 8×8×8 k-mesh, 2,940-point k-mesh for the density of states): 8 s each on 16 vCPUs (AMD EPYC).", "Of these, the runs added for the analysis of the shells used 2.1 vCPU-minutes.", "Of these, the runs added for the analysis of the Fermi level used 2.1 vCPU-minutes."]}}